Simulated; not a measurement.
{"series": "on bare Ta(110): first WL₆ dissociates at its bond to L; and in this step the fragment gives L to the face", "what_changes": "the ligand L", "about": "These values are gathered from the members' own records, and the series may have further members that aren't given here. A pair of members is compared in the methods that have both. The methods disagree on it if two put it in opposite orders, each by more than any stated margin, and it's otherwise too close to tell if one is within that margin. Signs are counted likewise. A percentage is null where the mean size is within the margin. Agreement between methods doesn't show that they're right.", "quantities": [{"quantity": "the reaction energy, in eV", "methods_and_checks": ["Plane-wave PAW DFT on slabs in the DFT code, with no zero-point terms. A learned potential proposed the structures, r²SCAN+rVV10 converged them, and any other method is a single point on those. This sort of step hasn't been checked against measurements. Where 17 of our saddles' energies from the gas were set against experiments, mostly for small molecules on silicon and metals, r²SCAN+rVV10 was off by 0.38 eV on average (70% of their mean size), and too low in 16. On the same structures the error was 0.30 eV (55%) in rev-vdW-DF2, 0.28 eV (51%) in RPBE. RPBE has no dispersion term, so can put a state that dispersion binds, as it does a large adsorbed molecule, far too high. The methods' agreement is therefore also counted without it."], "members": [{"member": "CO", "note": "Its own record lists a doubt. It counts from a metastable form of the surface, which other members may not.", "r²SCAN+rVV10": -0.97, "rev-vdW-DF2": -0.62, "RPBE": -0.36}, {"member": "F", "note": "Its own record lists a doubt. It counts from a metastable form of the surface, which other members may not. The program warned of one of its states in rev-vdW-DF2 and RPBE.", "r²SCAN+rVV10": -1.32, "rev-vdW-DF2": -1.11, "RPBE": -0.87}], "agreement": {"margin": 0.03, "all methods but RPBE": {"on_each_member's_sign": {"agree": 2, "disagree": 0}, "on_each_pair's_order": {"agree": 1, "disagree": 0}}, "all methods": {"on_each_member's_sign": {"agree": 2, "disagree": 0}, "on_each_pair's_order": {"agree": 1, "disagree": 0}}, "rev-vdW-DF2 against r²SCAN+rVV10": {"on_each_member's_sign": {"agree": 2, "disagree": 0}, "on_each_pair's_order": {"agree": 1, "disagree": 0}, "mean_difference": 0.28, "mean_absolute_difference_as_percent_of_the_mean_size": 24.5, "mean_absolute_difference_in_changes_between_members_as_percent_of_their_mean_size": 40.0}, "RPBE against r²SCAN+rVV10": {"on_each_member's_sign": {"agree": 2, "disagree": 0}, "on_each_pair's_order": {"agree": 1, "disagree": 0}, "mean_difference": 0.53, "mean_absolute_difference_as_percent_of_the_mean_size": 46.3, "mean_absolute_difference_in_changes_between_members_as_percent_of_their_mean_size": 45.7}}}]}